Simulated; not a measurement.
{"formula": "Sr4Bi2O", "space_group": "I4mm", "property": "Seebeck coefficient against doping and temperature", "of": {"carriers": "holes"}, "method": {"name": "Boltzmann equation at a constant relaxation time, on r²SCAN's bands with spin–orbit coupling and without rVV10", "program": "The DFT code and BoltzTraP2 26.3.1", "known_error": "In our tests on 18 doped crystals with gaps under 1 eV in r²SCAN, it missed 76 measured coefficients by 24 μV/K in the median, and nine in ten by under 100. Our checks add no k-points between the lines that a note describes, so a value can occasionally be off by several times what they show, above all where many bands cross near an edge, as in a supercell."}, "notes": ["Each mass is that of one parabolic band with as many holes and the same conductivity or Seebeck coefficient. Those are of the holes alone, and count the undoped crystal's own among them.", "The values without an axis are for grains of all orientations side by side.", "While one sign of carrier conducts, the coefficient depends on how the relaxation time changes with energy, and not on its length. The second set of values has scattering in proportion to the density of states, which in doped crystals missed measurements by more, nearly always falling short, and sometimes had the wrong sign.", "Doping only moves the Fermi level in the static crystal's bands, which is crude at 10²¹ per cm³. Phonon drag and polarons are left out, and whether the crystal can be so doped or so heated isn't calculated.", "The remaining notes are on the crystal's structure and ground state.", "Without spin–orbit coupling, the gap in r²SCAN+rVV10 of a compound of Pb, Bi or Po can be far wider than the real one, as it is in PbTe and Bi₂Te₃.", "With spin–orbit coupling a gap in r²SCAN+rVV10 is usually too narrow, so it needn't be nearer the real one than the gap without."], "caution": "Some of these results are doubtful; see the notes after them.", "values": {"net_doping_per_cm3": [1e+18, 1e+19, 1e+20, 1e+21], "seebeck_coefficient_microvolt_per_K": {"300 K": [374, 198, 84, 15], "600 K": [500, 308, 141, 32], "900 K": [453, 366, 184, 51]}, "seebeck_coefficient_with_scattering_by_density_of_states_microvolt_per_K": {"300 K": [292, 116, 43, -10], "600 K": [408, 219, 80, -15], "900 K": [309, 282, 116, -11]}, "seebeck_coefficient_by_axis_microvolt_per_K": {"a": {"300 K": [370, 194, 82, 16], "600 K": [495, 303, 138, 34], "900 K": [448, 362, 181, 54]}, "c": {"300 K": [423, 245, 97, 13], "600 K": [540, 344, 160, 23], "900 K": [488, 391, 200, 33]}}, "conductivity_over_relaxation_time_1e18_per_ohm_m_s": {"300 K": [0.092, 0.85, 7.0, 36], "600 K": [0.074, 0.73, 6.5, 35], "900 K": [0.075, 0.63, 5.8, 33]}, "conductivity_over_relaxation_time_by_axis_1e18_per_ohm_m_s": {"a": {"300 K": [0.13, 1.2, 9.1, 45], "600 K": [0.1, 0.97, 8.4, 44], "900 K": [0.099, 0.83, 7.5, 42]}, "c": {"300 K": [0.02, 0.21, 2.6, 18], "600 K": [0.024, 0.24, 2.5, 17], "900 K": [0.028, 0.24, 2.4, 15]}}, "undoped_seebeck_coefficient_microvolt_per_K": {"600 K": -69, "900 K": -49}, "undoped_seebeck_coefficient_with_scattering_by_density_of_states_microvolt_per_K": {"600 K": -285, "900 K": -208}, "undoped_seebeck_coefficient_by_axis_microvolt_per_K": {"a": {"600 K": -71, "900 K": -55}, "c": {"600 K": -51, "900 K": -4}}, "undoped_conductivity_over_relaxation_time_1e18_per_ohm_m_s": {"600 K": 0.0019, "900 K": 0.041}, "undoped_conductivity_over_relaxation_time_by_axis_1e18_per_ohm_m_s": {"a": {"600 K": 0.0025, "900 K": 0.055}, "c": {"600 K": 0.00059, "900 K": 0.014}}, "undoped_carriers_of_each_sign_per_cm3": {"600 K": 1.1e+16, "900 K": 2.8e+17}, "fermi_level_below_the_valence_band_top_eV": {"300 K": [-0.04, 0.03, 0.15, 0.48], "600 K": [-0.16, -0.04, 0.12, 0.47], "900 K": [-0.3, -0.12, 0.09, 0.45]}, "conductivity_mass_in_electron_masses": {"300 K": [0.31, 0.33, 0.4, 0.78], "600 K": [0.38, 0.39, 0.44, 0.81], "900 K": [0.44, 0.45, 0.49, 0.86]}, "seebeck_mass_in_electron_masses": {"300 K": [0.39, 0.44, 0.63, 0.51], "600 K": [0.53, 0.54, 0.6, 0.53], "900 K": [0.57, 0.58, 0.6, 0.58]}, "highest_power_factor_over_relaxation_time_1e10_W_per_m_K2_s": {"300 K": 5.0, "600 K": 13, "900 K": 20}, "doping_at_that_power_factor_per_cm3": {"300 K": 7e+19, "600 K": 1e+20, "900 K": 1e+20}, "seebeck_coefficient_at_that_power_factor_microvolt_per_K": {"300 K": 98, "600 K": 144, "900 K": 159}, "with_a_coefficient_of_at_least_100_microvolt_per_K": {"highest_power_factor_over_relaxation_time_1e10_W_per_m_K2_s": {"300 K": 5.0}, "doping_at_that_power_factor_per_cm3": {"300 K": 7e+19}, "seebeck_coefficient_at_that_power_factor_microvolt_per_K": {"300 K": 101}}, "gap_of_these_bands_eV": 0.76}, "structure": {"cell": {"a": 4.995, "c": 17.521}, "sites": [["Sr", "2a", 0, 0, 0], ["Sr", "2a", 0, 0, 0.3353], ["Sr", "4b", 0, 0.5, 0.1631], ["Bi", "2a", 0, 0, 0.5253], ["Bi", "2a", 0, 0, 0.8028], ["O", "2a", 0, 0, 0.1549]], "relaxed_in": "r²SCAN+rVV10", "starting_structure": "a calculated one from the Materials Project"}, "ground_state": {"method": "r²SCAN+rVV10", "program": "dft", "energy_above_hull_meV_per_atom": 0, "magnetic_order": "none"}, "notes_on_the_results": {"notes": ["The undoped crystal's own electrons and holes change the coefficient by 10 μV/K or more up to 10¹⁸ per cm³ at 900 K, and the second set's often at heavier doping and lower temperature too. Those values hang on the gap, and on giving electrons and holes the same relaxation time. r²SCAN usually makes a gap too narrow. HSE06 gives these bands a gap of 0.88 eV.", "The bands have a gap of 0.76 eV, against a gap of 1.26 eV without spin–orbit coupling.", "Within 0.3 eV of their top, the valence bands have maxima at Γ (one valley) and at Γ (one valley, 0.08 eV lower).", "The sums count the calculated bands' states within 1.2 eV of the band edges, with BoltzTraP2's limit on the Fermi function's argument (fd._FD_XMAX) set to 60. For the second set, our script finds the mean squared velocity at each energy in bins of 0.005 meV, on up to eight randomly shifted k-meshes.", "BoltzTraP2 interpolated the bands from 199 k-points that symmetry leaves distinct, and misses further points near the edges by about 1 meV. The crystal's lattice planes lie up to 8.8 Å apart, so each k-point near a band edge was put on a line of 12 across the zone, at right angles to those planes. As a check, the sums were repeated with lines of half as many, and with a Fourier series that is smoother from one line to the next, each time with other random shifts. That changes the given tables of Seebeck coefficients and conductivities by 2% or less, with a coefficient's size taken as at least 86 μV/K and at most 500.", "The undoped values hang on the gap, and the coefficient above all on the assumption that electrons and holes have the same relaxation time. At 600 K they hold only for a perfect crystal, since a real one's defects can outnumber so few carriers. At 300 K so few carriers cross the gap that they aren't given.", "The highest power factor is sought among the dopings of 10¹⁷ to 10²¹ per cm³ that give the coefficient the carriers' own sign, and leave the Fermi level within 0.5 eV of the gap. At 300 K its coefficient is under 100 μV/K in size, so the carriers' own conduction of heat would leave a poor thermoelectric."]}, "run_times": {"this_property": ["r²SCAN single point, 2 runs (7 atoms): 8 s (75 k-points) and 10 s (243 k-points) on 4 vCPUs.", "r²SCAN single point with band energies, 4 runs (7 atoms, 75 k-points): from 7 s (bands at 4 k-points) to 18 s (bands at 50 k-points) on 4 vCPUs, summing to 46 s.", "r²SCAN+SOC single point with band energies, 3 runs (7 atoms, 75 k-points): from 13 s (bands at 30 k-points) to 15 s (bands at 47 k-points) on 16 vCPUs (AMD EPYC), summing to 41 s.", "r²SCAN+SOC single point with band energies (7 atoms, 75 k-points, bands at 6 k-points): 20 s on 4 vCPUs (AMD EPYC).", "r²SCAN+SOC single point with band energies (7 atoms, 75 k-points, bands at 112 k-points): 6.7 min on 4 vCPUs (Intel Xeon).", "BoltzTraP2, band interpolation and Boltzmann transport, 3 runs (7 atoms, 16 bands): from 16 s to 26 s (both of those: 199 irreducible k-points) on 4 vCPUs (AMD EPYC), summing to 67 s.", "BoltzTraP2, band interpolation and search for valleys (7 atoms, 16 bands, 93 irreducible k-points): 10 s on 4 vCPUs (AMD EPYC).", "Together these used 48 vCPU-minutes."]}}